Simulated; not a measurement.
{"formula": "LiEu4(CN2)3I3", "space_group": "P6_3/mmc", "property": "orbital make-up of the electronic states", "method": {"name": "r²SCAN, with Löwdin's projections of the states", "program": "our DFT code", "known_error": "In our tests on 61 crystals, our DFT code and VASP agreed within 0.05 eV on a centre and 1 point on a share nine times in ten, but another choice of orbitals often changes a share by 10 to 60% of itself, and typically moves a centre by 0.1 eV, or by 0.3 for an early metal's d and 0.7 for a metal's p."}, "notes": ["Our DFT code projects the states on free atoms' orbitals, made orthogonal by Löwdin's method, and our own script averages over energy, so counts and shares are approximate.", "A shell's centre is the mean energy of the middle 80% of its filled states, over all its element's atoms, and its marks are the means around their 10% and 90% points. Its count includes its share of the bonds, so a formally empty shell has one too.", "What a shell has below the lowest energy that is counted, as in the 2s bands of N, O and F, is left out, so its count can be short.", "Energies are from the valence-band top, and states are counted down to −12 eV. A shell may have gaps between its marks, so its centre is a mean and needn't be a level. Weight in a distant band can pull a mark far out, and the centre too.", "The shares of the highest filled and the lowest empty state are means over any states that are degenerate with them. Those within 0.3 eV can differ, since a flatter band nearby can outweigh that state.", "The rest of the states lies in shells that aren't named, such as most elements' outer s, or in no orbital, as between the atoms. Most metals' empty p shells aren't projected on, so their neighbours' counts and shares take in part of that weight.", "The d shell of Eu is wide enough to take in part of the neighbours' states, so its weight in the filled states can be too high.", "These states are calculated without spin–orbit coupling, which would split Eu 4f and I 5p, and could mix or swap the make-up of the band edges.", "The remaining notes are on the crystal's structure and ground state.", "r²SCAN can make the volume of a compound of divalent Eu 5% too small.", "r²SCAN puts europium's filled 4f states too high, so the real gap may be much wider than r²SCAN's.", "The ground state's band edges weren't searched for again with spin–orbit coupling, so its gap with that may be too wide. The ground state's two gaps alone don't show whether spin–orbit coupling has inverted the bands.", "With spin–orbit coupling a gap in r²SCAN is usually too narrow, unless the bands are inverted, so it needn't be nearer the real one than the gap without.", "r²SCAN can choose the wrong magnetic order, or give one to a crystal that really has none."], "structure": {"cell": {"a": 10.698, "c": 6.769}, "sites": [["Li", "2a", 0, 0, 0], ["Eu", "2c", "1/3", "2/3", 0.25], ["Eu", "6h", 0.7868, 0.5736, 0.25], ["C", "6g", 0.5, 0, 0], ["N", "12k", 0.4342, 0.8684, 0.5241], ["I", "6h", 0.1309, 0.2618, 0.25]], "relaxed_in": "r²SCAN", "starting_structure": "a measured one from the Crystallography Open Database"}, "values": {"filled_shells": {"Eu 5d": {"electrons_per_atom": 0.9, "centre_eV": -5.98, "lower_mark_eV": -8.6, "upper_mark_eV": -3.0}, "Eu 4f": {"electrons_per_atom": 6.9, "centre_eV": -0.42, "lower_mark_eV": -0.6, "upper_mark_eV": -0.1}, "C 2p": {"electrons_per_atom": 1.9, "centre_eV": -7.67, "lower_mark_eV": -8.2, "upper_mark_eV": -6.8}, "N 2p": {"electrons_per_atom": 3.9, "centre_eV": -5.98, "lower_mark_eV": -8.5, "upper_mark_eV": -3.5}, "I 5p": {"electrons_per_atom": 5.4, "centre_eV": -5.17, "lower_mark_eV": -6.2, "upper_mark_eV": -4.2}}, "shares_within_0.3_eV_of_the_valence_band_top_percent": {"Eu 4f": 98, "Eu 5d": 1, "N 2p": 1}, "shares_within_0.3_eV_of_the_conduction_band_bottom_percent": {"Eu 5d": 75, "Eu 4f": 6, "C 2p": 5, "N 2p": 5, "I 5p": 1, "the rest": 8}, "shares_of_the_highest_filled_state_percent": {"Eu 4f": 96, "N 2p": 2, "Eu 5d": 1}, "shares_of_the_lowest_empty_state_percent": {"Eu 5d": 68, "C 2p": 10, "Eu 4f": 6, "N 2p": 4, "the rest": 12}, "other_spins_edge_below_the_valence_band_top_eV": 2.91, "other_spins_edge_above_the_conduction_band_bottom_eV": 0.61, "top_and_bottom_have_opposite_spins": false}, "ground_state": {"method": "r²SCAN", "program": "our DFT code", "energy_above_hull_meV_per_atom": 0, "magnetic_order": "ferromagnetic"}, "run_times": {"this_property": ["Our DFT code, r²SCAN single point with density of states (34 atoms, 80 k-points, 288-point k-mesh for the density of states, spin-polarised): 3.3 min on 16 vCPUs (AMD EPYC)."]}}